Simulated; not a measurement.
{"formula": "Ag2CdSiS4", "space_group": "Pmn2_1", "property": "point defect", "of": {"defect": "Ag vacancy"}, "method": {"name": "HSE06 supercell at one k-point, with the atoms held where r²SCAN left them after a search in PBEsol, and corrected for its size", "program": "VASP 6.6.1, with our DFT code for the band gap and the permittivities, and pydefect 0.10.1 for the correction", "known_error": "This sort of defect wasn't checked systematically, but donors' levels deeper than 0.1 eV were 0.3 eV from measured ones on average, and anion vacancies' 0.5 eV."}, "notes": ["Charges from +1 to −1 were calculated, in a supercell of 48 atoms whose images lie 9.7 Å apart. There, at one mean-value k-point, away from Γ, VASP relaxed eight defect structures with PBEsol, and then, with r²SCAN, the best at each charge that the defect held. A relaxation stops, often at its first step in the second functional, once it is predicted to gain under 4 meV more in the first or 8 meV in the second, and that gain is counted. One that runs out of steps may have up to 50 meV left. The size correction (after Kumagai and Oba) uses a static permittivity of 8.1 to 9.3 by axis.", "Only the nearest neighbours are listed, so longer bonds may be left out.", "The remaining notes are on the crystal's structure and ground state.", "r²SCAN puts Cu's and Ag's filled d levels too high, so such a compound's gap is typically 0.6 to 1.1 eV too narrow, and can close."], "caution": "Some of these results are doubtful; see the notes after them.", "values": {"host_band_gap_eV": 2.2, "stable_charges": [1, -1], "further_charges_may_be_stable": true, "transition_levels": [{"charges": "+1/-1", "above_valence_band_eV": 0.04, "below_conduction_band_eV": 2.16}]}, "structure": {"cell": {"a": 7.649, "b": 7.043, "c": 6.607}, "sites": [["Ag", "4b", 0.2397, 0.1732, 0], ["Cd", "2a", 0, 0.3631, 0.4813], ["Si", "2a", 0, 0.6766, 0.9833], ["S", "2a", 0, 0.3945, 0.8677], ["S", "2a", 0, 0.6814, 0.3056], ["S", "4b", 0.2263, 0.828, 0.8799]], "relaxed_in": "r²SCAN", "starting_structure": "a calculated one from the Materials Cloud three-dimensional crystals database, as copied in the data set Massive Atomic Diversity"}, "ground_state": {"method": "r²SCAN", "program": "our DFT code", "energy_above_hull_meV_per_atom": 0, "magnetic_order": "none"}, "notes_on_the_results": {"notes": ["VASP then ran HSE06 on three of the defect's structures and on the perfect cell, with the atoms held. Those are the states that were stable in r²SCAN or might become so, and the hybrid hasn't tested any other charge. The valence-band top is the perfect cell's highest level, moved by r²SCAN's step from its k-point to the true top, and the gap of 2.2 eV is HSE06's by our DFT code.", "As the Fermi level rises through the gap, the defect's charge goes from +1 to −1. (+1/−1) lies 0.04 eV above the valence-band top and 2.16 eV below the conduction-band bottom. It takes more than one electron at once, but there the charge 0 lies 0.03 eV higher, so near that a negative U isn't shown.", "Counting from the valence-band top, the study from r²SCAN's energies, in the same gap, has (0/−1) not settled.", "At a charge of −1, its 4 nearest S (at first 2.52 to 2.58 Å away) move about 0.15 Å inwards. At a charge of +1, one Ag atom nearby moves 1.0 Å away from the site, and then has 3 S at 2.48 to 2.72 Å, while one other Ag atom moves 0.6 Å away from the site.", "The level (+1/−1) lies so near the valence-band top that the charge +1 may not be stable."]}, "run_times": {"this_property": ["Our DFT code, r²SCAN single point (16 atoms, 36 k-points): 16 s on 4 vCPUs (AMD EPYC).", "Our DFT code, HSE06 single point (16 atoms, 36 k-points): 73 s on 16 vCPUs (AMD EPYC).", "Our DFT code, r²SCAN single point with band energies (16 atoms, 54 k-points, bands at 4 k-points): 20 s on 4 vCPUs (AMD EPYC).", "Our DFT code, r²SCAN DFPT Γ-point phonons, permittivity and Born charges with their ground state (16 atoms, 48 k-points, further k-points of its own for the field's response): 98 s on 16 vCPUs (AMD EPYC).", "pydefect, finite-size charge corrections, 13 runs: 2 s each on 4 vCPUs, summing to 26 s.", "Its runs, timed or not, include those on the perfect crystal, and the semilocal search for the defect's structures."]}}